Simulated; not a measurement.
{"formula": "HfFePt2", "space_group": "P4/mmm", "property": "magnetocrystalline anisotropy and orbital moments", "method": {"name": "r²SCAN with spin–orbit coupling, in the projected form, by second variation, summed by tetrahedra", "program": "dft", "known_error": "On 20 ferromagnetic metals in our tests, given their measured structures and orders, it had the measured easy direction for 16 and the anisotropy constant within a factor of two for 10, but another order can reverse its sign. r²SCAN has no unique form for spins that can tilt. On 60 random magnets with small cells, in the DFT code but with smearing, older PAW data and coarser k-meshes, the spin–orbit part in its multicollinear form, which we trust less, differed from the projected form's by a median of 21%, and had the other sign for 6. In the projected form, second variation came within 10% of self-consistent runs for 56 of the 58 of those that had both."}, "notes": ["The anisotropy field is 2K/M, the magnetic hardness is √(K/μ₀M²), and the bound on the energy product is for a coercivity as large as that field.", "With so heavy an element, second variation can be a third off a self-consistent result.", "The anisotropy is for 0 K, and includes the dipolar energy. We haven't tested the orbital moments against measurements.", "The remaining notes are on the crystal's structure and ground state.", "r²SCAN puts the magnetic metals Cr, Fe and Co too low in energy beside many of their compounds, so one that has been made can seem unstable, most of all where that element is among its competing phases.", "r²SCAN can give a metal moments that are too large, or that the real one lacks, and can choose the wrong order."], "values": {"anisotropy_constant_MJ_per_m3": 1.03, "anisotropy_energy_meV_per_magnetic_atom": 0.4, "easy_axis": "c", "direction_is_clear_of_the_k_point_error": true, "anisotropy_field_T": 6.5, "magnetic_hardness_parameter": 2.88, "bound_on_the_energy_product_kJ_per_m3": 31, "spin_magnetisation_T": 0.4, "orbital_moments_μB": {"spins along c": {"Hf": -0.028, "Fe": 0.077, "Pt": 0.017}, "spins along a": {"Hf": -0.03, "Fe": 0.047, "Pt": 0.017}}}, "structure": {"cell": {"a": 3.952, "c": 3.952}, "sites": [["Hf", "1a", 0, 0, 0], ["Fe", "1c", 0.5, 0.5, 0], ["Pt", "2e", 0, 0.5, 0.5]], "relaxed_in": "r²SCAN", "starting_structure": "a calculated one from the Alexandria database"}, "ground_state": {"method": "r²SCAN", "program": "dft", "energy_above_hull_meV_per_atom": 74, "magnetic_order": "ferromagnetic"}, "notes_on_the_results": {"notes": ["Spin–orbit coupling is added to the collinear state by second variation. In r²SCAN the spin moments within atomic spheres are Hf −0.29, Fe 2.67, Pt 0.05 μB.", "The easy axis is c. Spins at right angles to it, along a, cost 0.396 meV per magnetic atom more, so K = 1.03 MJ/m³, to within about 0.11 from the k-points and how they are summed.", "In meV per magnetic atom, the energy along a less that along c is made of +0.296 from spin–orbit coupling in second variation with smearing, +0.083 from removing the smearing and +0.017 from the dipolar fields between the atoms (without a sample's shape). Half the change in each element's spin–orbit energy is Hf −0.545, Fe +0.293, Pt +0.325. That splits what two elements cause together equally between them, and would add up to the first part if second order were exact. Here the shares add up to +0.073, which is far from it, so they are at best a rough guide to which element causes the anisotropy.", "Orbital moments are means over a site's atoms, projected on orthogonalised (Löwdin) atomic orbitals, in second variation, and positive where parallel to the atom's spin.", "The dipolar part is summed over the spin density of the run without spin–orbit coupling. It leaves out each atom's field on itself, taking an atom to be all the points that lie nearest to it. With touching spheres as the atoms, it would be +0.019 meV per magnetic atom, in place of +0.017.", "In its projected form, r²SCAN sees the spin density only along the direction that is being tested, so a tilt of the spins away from that direction has no exchange field.", "By the DFT code's own check, second variation's spin–orbit part may be off even in sign, through terms of higher order in the coupling or too coarse a k-mesh.", "The finest k-mesh has 18,522 points. The directions' energies are summed on it by tetrahedra, which have no smearing but converge more slowly with the k-mesh. The density, the spin and orbital moments and the elements' shares have a Gaussian smearing of 0.1 eV. The PAW data and the cutoff, of 627 eV, are the defaults of the DFT code."]}, "run_times": {"this_property": ["r²SCAN single point (4 atoms, 686 k-points, spin-polarised): 37 s on 4 vCPUs (Intel Xeon).", "NumPy and SciPy, dipolar sum over the spin density: 3 s on 4 vCPUs (Intel Xeon).", "r²SCAN single point with force-theorem magnetic anisotropy, continued from the converged state, 2 runs (4 atoms, 686 k-points, spin-polarised): 4.0 min (5,488-point k-mesh for the non-self-consistent bands) and 6.4 min (18,522-point k-mesh for the non-self-consistent bands) on 4 vCPUs (Intel Xeon).", "Together these used 44 vCPU-minutes."]}}